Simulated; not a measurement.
{"title": "Selective deposition: Ru(tmm)(CO)₃ [tricarbonyl(trimethylenemethane)ruthenium] on a layer of the inhibitor iPrOH [isopropanol] on bare Cu(111)", "layer": {"each_molecule_binds_by": "iPrOH → C₃H₇O* + ½ H₂", "molecules_in_the_full_cell": 5, "molecules_per_nm2": 3.4, "note": "The layer is taken as given here, whether or not it would form and last at a process's temperature."}, "notation": "A star marks what is bound to the surface, and an inhibitor's group is written as its formula in square brackets.", "series": [{"series": "Selective deposition: Ru(tmm)(CO)₃ [tricarbonyl(trimethylenemethane)ruthenium] on a layer of iPrOH [isopropanol] on each surface", "what_changes": "the surface"}, {"series": "Selective deposition: each precursor on a layer of iPrOH [isopropanol] on bare Cu(111)", "what_changes": "the precursor"}, {"series": "Selective deposition: Ru(tmm)(CO)₃ [tricarbonyl(trimethylenemethane)ruthenium] on a layer of each inhibitor on bare Cu(111)", "what_changes": "the inhibitor"}], "method": {"slab": "The slab was cut from the bulk crystal, with 4 atomic layers. The lowest 2 are held at the bulk's places. Its pattern was then repeated in a wider cell. Learned potentials proposed the layer's packing. For this record DFT relaxed all but the 54 held atoms of the slab's 163 (Cu₁₀₈C₁₅H₃₅O₅), in a periodic cell of 13.08 by 13.08 Å at 120° (1.48 nm²) that is 27.5 Å high. Those atoms and that height are the full layer's.", "dft": "Plane-wave PAW DFT, with a cutoff of 540 eV (around which the plane waves fade out), a 2×2 mesh of k-points shifted from Γ by 0.5 and 0.5 of a step, Gaussian smearing of 0.2 eV and a dipole correction. Each gas is one molecule in a box, at the same cutoff. Structures were converged on r²SCAN+rVV10's own forces, to 0.05 eV/Å, or at worst 0.1, unless a doubt says otherwise, by our optimiser, in which a learned potential only chooses the next point. Each energy is then a single point with a search for lower electronic states, magnetic ones included. The values in optB88-vdW and rev-vdW-DF2 are such single points on r²SCAN+rVV10's structures, and not those methods' own minima or saddles.", "search": "The structures were proposed by the potential PET-MAD (PET-MAD-S 1.6, learned from r²SCAN without spin), with D3(BJ) added. For binding, the whole precursor was dropped on the layer from up to 32 starts, and the lowest were briefly annealed with the layer. A reaction's own start counts as bound too, unless the potential's way in to it has a hump that would hinder it. A lower start behind such a hump is noted, or listed as a reaction if it binds by over 1.8 eV. Each search's energies count from the lowest, in DFT, of a few forms of the layer alone, among them any lower one that it had itself made. These reactions were searched, unless a note says otherwise: up to three sorts with the face itself, at the roomiest places that the layer leaves, and the likeliest of a few sorts of attack on the inhibitor. For each, the precursor was lowered into the layer from up to 32 starts, held with its bonds half made, and annealed. The lowest structures were climbed to saddles, or scanned along those bonds. Where the top was low, the precursor was also drawn back out by stages, to look for a higher point on its way in. DFT then converged the best path's top and its products, but didn't follow the path between them. A saddle has a negative curvature in DFT along the reacting bonds, and may have soft unstable motions besides. Where none was reached, the top is a structure that springs held, without the springs' energy, which can lie above or below the true saddle. Where the way in has a top too, the values are for the one whose free energy at 500 K is estimated to be higher, and each rate takes whichever is higher by its own method and temperature. A second learned potential also annealed some of the best structures, and its structure is used where DFT found that clearly lower. A lower pose or path, or another reaction altogether, may exist.", "states": "All of these are r²SCAN+rVV10's, unless a key names another method. An atom's number is its place in the cell, and a bonded neighbour is any atom within about 1.3 times the sum of the covalent radii, which at a saddle can be a mere contact. Energies count from the surface before the step, with any arriving gas far away. The dipole is the whole cell's, and is positive where its positive end is on top. The room above a site is the mean distance to the inhibitors' nearest heavy atom from points 1.5, 3 and 4.5 Å above it, each counted up to 6 Å. Positions are those of the precursor and the atoms that hold it, with the vacuum along +z.", "rates": "Rates are by transition-state theory, from each named method's energies on r²SCAN+rVV10's structures, with a value for each temperature. The spread is the range of the methods' logarithms. rev-vdW-DF2 and optB88-vdW are close kin, so their agreement shows little. Gases are ideal, with their translation, rigid rotation, symmetry number and spin. Estimated vibrations come from a rule of ours, which turns a gas's rigid motions into soft vibrations and is fitted to calculated ones, so their prefactors are only typical ones. On 919 calculated states, most of them outside that fit, it misses the free energy's thermal part by 12% on average (about 13-fold in a rate at 280 °C), and by far more with bulky ligands, so it's shifted to match a like calculated state where there is one. For a bulky precursor that is bonded or reacting on an insulator's layer, that shift instead comes from fits of ours to how tightly its structure is held, made on about 4,000 calculated states. With each face left out in turn, they miss those states' thermal part by 5% on average (about threefold in a rate at 250 °C). They're less sure in the most crowded states, and at a top that is no saddle. On a conductor's layer the same fits are used, and are less sure, since they were made on insulators. They're corrected there by half of their mean miss on the clean face, for that precursor or else for others. Every site is taken to cover 0.2 nm², to match the calculated one, to ignore its neighbours and to trap each molecule that strikes it while it's empty. Desorption follows from that by detailed balance. “At once” marks a constant over kT/h, about 10¹³ s⁻¹, where this theory fails and no spread is given. A reaction's rate is how fast an unreacted site is converted for good, if that were its only reaction. A product can fall back until its by-product leaves, or until a further step uses it up, which is assumed to take a second. Only the time that a site spends unreacted is counted, so a rate can exceed that step's. The rate includes the wait for a molecule, so it can't exceed the collisions, and methods that all reach that limit may still differ on the barrier. Tunnelling, other conformers and a weakly bound molecule's free gliding are left out, so the spread isn't the whole error. These are single steps on an ideal face, and not rates of growth. An unbonded top on the way in has a loose molecule's estimate, plus 0.14 eV at 500 K, which is the mean excess of six such tops' own vibrations on oxides."}, "known_errors": ["This method's transition states missed our check against measurements: r²SCAN+rVV10 put 18 of 19, mostly of small molecules on silicon and metals, lower against the gas than experiments do, and was off by 0.38 eV on average (76% of their mean size, or 3.7 decades in a rate at 250 °C), and rev-vdW-DF2 by 0.30 eV (59%). A second check judged r²SCAN+rVV10's mean errors by pass marks that we fixed beforehand. Its measurements are mostly of small molecules, and its desorptions mostly of weakly bound ones, near 200 K. The 55 free-energy barriers to desorption from metals were 22% off, mostly too high, which passes, but is no better than guessing one value for all (rev-vdW-DF2 was 30% off, mostly too low, and misses). Without Au and Ag r²SCAN+rVV10's error is 32%, which would miss. The 31 on bare oxides and graphite were 18% off, which passes (rev-vdW-DF2 was 29% off, and misses). The 20 prefactors of desorption were 1.5 decades off, mostly too high, which only just passes, but is no better than guessing one value for all. The 16 free-energy barriers to a first reaction on metals were 26% off, mostly too low, which misses (rev-vdW-DF2 was 26% off, mostly too low, and misses). The 14 free-energy barriers to a layer's decomposition on metals were 51% off, mostly too high, which misses, and is no better than guessing one value for all (rev-vdW-DF2 was 50% off, and misses). The worst was four times too high, in a perfect layer that left its fragments no free site, and 3 more layers gave no value. The 10 chances that a precursor reacts at a collision were 4.2 decades off, too high in 8, which misses, and is no better than guessing one value for all (rev-vdW-DF2 was 4.0 decades off, too high in 8, and misses). About half of those references are our estimates from the dose that saturates a face, whereas the calculation is for its best site. The 12 chances that H₂ or CH₄ reacts at a collision with a metal were 1.6 decades off, too high in 12, which passes (rev-vdW-DF2 was 1.0 decades off, too high in 10, and passes). The 43 full layers' densities were 27% off, which misses. On metals the outcome was right for 42 of 43 molecules that react on heating, and 18 of 27 that leave whole, which misses. Another 5 of its slowest cases hadn't ended. No rate was checked for a precursor of Mo, Ru or Hf, on a native oxide, or for any precursor on a layer.", "The layer is one packing in a small periodic cell, on an ideal slab, and a missing molecule repeats in every cell. A real layer has a range of gaps, and boundaries and dirt, and can spread aside to make room. A co-reactant can also change it, as by hydrolysing a silane's remaining ligands. So these numbers don't say whether a real film grows. No barrier in a layer has been checked against a measurement.", "Forty cases on layers were searched again, from another seed and with twice the effort. In r²SCAN+rVV10, 76 bound states moved by 0.06 eV on average (5% of the binding), and three were lower by 0.2 to 0.9 eV. 126 reactions' tops moved by 0.15 eV (13% of their mean distance from the gas's level): 12 were lower by 0.2 to 1.3 eV, and 14 higher by 0.2 to 1.0. So the fastest rate at 250 °C moved over a hundredfold on 17 of 75 faces. Both searches share their potentials and their rules for sites, and can miss the same path.", "Outside the rates, energies are electronic ones, extrapolated to no smearing, with no zero-point, thermal or entropy terms and no spin–orbit coupling. They hold for this slab and coverage, and the slab's size wasn't varied for this case.", "These are calculated steps on ideal slabs, and no forecast of whether or where a film grows, even where the methods agree. A rule that we built on such steps called 22 of 50 published cases of selective deposition rightly (44%), where always saying “no selectivity” gets 25."], "on_the_full_layer": {"the_layer_alone": {"room_above_the_roomiest_site_Å": 3.2, "work_function_eV": 3.33, "dipole_e_Å": 1.33}, "binding": {"value": {"quantity": "adsorption energy of the whole precursor, which is negative where it binds", "eV": {"r²SCAN+rVV10": -0.5, "optB88-vdW": -0.67, "rev-vdW-DF2": -0.42}, "agreement": "The slab's 3 methods with dispersion agree on the sign, and span 0.25 eV, or 50% of r²SCAN+rVV10's value."}, "held_by": "no bond or hydrogen bond, going by distances", "shortest_distances_Å": {"its O to the face's Cu": 3.18}, "height_of_its_Ru_above_the_undisturbed_layer's_highest_heavy_atom_Å": 2.8, "bader_charge_of_the_bound_molecule_e": -0.03}, "reactions": [{"sort": "scission of its Ru–CO bond", "equation": "Ru(tmm)(CO)₃ → Ru(tmm)(CO)₂* + CO*"}, {"sort": "scission of its Ru–tmm bond", "equation": "Ru(tmm)(CO)₃ → Ru(CO)₃* + tmm*", "outcome": "Its products didn't keep their bonds as DFT relaxed them."}], "not_searched": ["No attack on the inhibitor was searched, since none of the usual sorts suits it and this precursor.", "The clean face's reaction Ru(tmm)(CO)₃ → C₇H₅O₃Ru* + H*, by C–H scission wasn't searched here."], "rates": {"celsius": [150, 250, 350], "gas_pressure_Pa": 10, "log10_collisions_with_a_site_per_second": [4.2, 4.2, 4.1], "the_whole_molecule": {"vibrations": "estimated", "entropy_of_adsorption_J_per_mol_K_at_250_C_and_1_bar": -184, "desorption": {"log10_rate_constant_per_second": {"r²SCAN+rVV10": ["at once", "at once", "at once"], "rev-vdW-DF2": ["at once", "at once", "at once"], "optB88-vdW": [10.9, 12.2, 13.1]}}, "log10_share_of_sites_taken_if_it_did_not_react": {"r²SCAN+rVV10": [-8.8, -9.7, -10.3], "rev-vdW-DF2": [-9.7, -10.4, -10.9], "optB88-vdW": [-6.7, -8.0, -8.9], "spread": [3.0, 2.4, 2.0]}}, "reactions": [{"equation": "Ru(tmm)(CO)₃ → Ru(tmm)(CO)₂* + CO*"}]}}, "on_the_layer_with_one_molecule_missing": {"the_layer_alone": {"room_above_the_roomiest_site_Å": 3.2, "work_function_eV": 3.55, "dipole_e_Å": 1.16}, "binding": {"doubts": ["Some of these results are doubtful; see the notes after them."], "value": {"quantity": "adsorption energy of the whole precursor, which is negative where it binds", "eV": {"r²SCAN+rVV10": -0.36, "optB88-vdW": 0.03, "rev-vdW-DF2": 0.17}, "agreement": "The slab's 3 methods with dispersion disagree on the sign, and span 0.53 eV, or 147% of r²SCAN+rVV10's value."}, "held_by": "bonding of its C to the face's Cu and bonding of its Ru to the face's Cu", "shortest_distances_Å": {"its C to the face's Cu": 1.96}, "height_of_its_Ru_above_the_undisturbed_layer's_highest_heavy_atom_Å": -0.7, "bader_charge_of_the_bound_molecule_e": -0.75, "notes_on_the_results": {"doubts": ["The whole precursor also has a lower state between the inhibitors. In r²SCAN+rVV10 it lies at -0.65 eV from the gas, and a held structure on that way in at -0.03. The rates don't wait in it, and so may be too high where it's cool.", "The search moved inhibitors by up to 1.5 Å across the face, and the energies include that. No barrier to those moves was calculated, so the layer may block more than this shows."]}}, "reactions": [{"sort": "scission of its Ru–CO bond", "equation": "Ru(tmm)(CO)₃ → Ru(tmm)(CO)₂* + CO*"}, {"sort": "scission of its Ru–tmm bond", "equation": "Ru(tmm)(CO)₃ → Ru(CO)₃* + tmm*"}], "not_searched": ["No attack on the inhibitor was searched, since none of the usual sorts suits it and this precursor.", "The clean face's reaction Ru(tmm)(CO)₃ → C₇H₅O₃Ru* + H*, by C–H scission wasn't searched here."], "rates": {"celsius": [150, 250, 350], "gas_pressure_Pa": 10, "log10_collisions_with_a_site_per_second": [4.2, 4.2, 4.1], "the_whole_molecule": {"vibrations": "estimated", "entropy_of_adsorption_J_per_mol_K_at_250_C_and_1_bar": -215, "desorption": {"log10_rate_constant_per_second": {"r²SCAN+rVV10": ["at once", "at once", "at once"], "rev-vdW-DF2": ["at once", "at once", "at once"], "optB88-vdW": ["at once", "at once", "at once"]}}, "log10_share_of_sites_taken_if_it_did_not_react": {"r²SCAN+rVV10": [-11.5, -12.2, -12.7], "rev-vdW-DF2": [-17.9, -17.4, -17.0], "optB88-vdW": [-16.2, -16.0, -15.9], "spread": [6.4, 5.2, 4.3]}}, "reactions": [{"equation": "Ru(tmm)(CO)₃ → Ru(tmm)(CO)₂* + CO*"}, {"equation": "Ru(tmm)(CO)₃ → Ru(CO)₃* + tmm*"}]}}, "run_times": ["annealing of the layer with the learned potential PET-MAD and D3(BJ), 2 runs (152 to 163 atoms): 599 to 608 s each on 16 vCPUs (AMD EPYC).", "search for the precursor's poses on the layer with the learned potential PET-MAD and D3(BJ), 2 runs (169 to 180 atoms): 958 to 1,059 s each on 16 vCPUs (AMD EPYC, Intel Xeon).", "search for the precursor's reaction in the layer with the learned potential PET-MAD and D3(BJ), 4 runs (169 to 180 atoms): 3,215 to 4,343 s each on 16 vCPUs (AMD EPYC, Intel Xeon).", "r²SCAN+rVV10 relaxation of a molecule in the DFT code, with the learned potential PET-MAD choosing the steps (17 atoms): 42 s on 8 vCPUs (AMD EPYC).", "r²SCAN+rVV10 single point of a molecule in the DFT code, with a search for lower electronic states (17 atoms): 45 s on 8 vCPUs (AMD EPYC).", "r²SCAN+rVV10 relaxation, with the learned potential PET-MAD choosing the steps, 17 runs (152 to 180 atoms): 82 to 3,001 s each on 16 vCPUs (AMD EPYC, Intel Xeon).", "anneals by molecular dynamics, and relaxations with a learned potential, and not DFT, 8 runs (169 to 180 atoms): 141 to 189 s each on one shared H100.", "r²SCAN+rVV10 single point, with a search for lower electronic states, 13 runs (152 to 180 atoms): 1,001 to 5,134 s each on 16 vCPUs (AMD EPYC, Intel Xeon).", "r²SCAN+rVV10 search for a saddle in the DFT code, with the learned potential PET-MAD choosing the steps, 6 runs (169 to 180 atoms): 442 to 2,824 s each on 16 vCPUs (AMD EPYC, Intel Xeon).", "r²SCAN+rVV10 held relaxation, with the learned potential PET-MAD choosing the steps, 3 runs (169 to 180 atoms): 429 to 846 s each on 16 vCPUs (AMD EPYC, Intel Xeon).", "a run of the DFT code that needed more memory, 7 runs (180 atoms): 2,128 to 5,243 s each on 16 vCPUs (AMD EPYC, Intel Xeon).", "r²SCAN+rVV10 single point, with a search for lower electronic states (180 atoms): 976 s on 32 vCPUs (Intel Xeon).", "rev-vdW-DF2 single point, with a search for lower electronic states, 11 runs (152 to 180 atoms): 518 to 3,492 s each on 16 vCPUs (AMD EPYC, Intel Xeon).", "optB88-vdW single point, with a search for lower electronic states, 11 runs (152 to 180 atoms): 547 to 3,375 s each on 16 vCPUs (AMD EPYC, Intel Xeon).", "rev-vdW-DF2 single point of a molecule in the DFT code, with a search for lower electronic states (17 atoms): 36 s on 8 vCPUs (AMD EPYC).", "optB88-vdW single point of a molecule in the DFT code, with a search for lower electronic states (17 atoms): 38 s on 8 vCPUs (AMD EPYC).", "rev-vdW-DF2 single point, with a search for lower electronic states, 3 runs (180 atoms): 604 to 858 s each on 32 vCPUs (AMD EPYC, Intel Xeon).", "optB88-vdW single point, with a search for lower electronic states, 3 runs (180 atoms): 527 to 738 s each on 32 vCPUs (Intel Xeon)."]}